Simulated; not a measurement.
{"formula": "Y2AgBiO6", "space_group": "R3", "property": "large polarons", "method": {"name": "r²SCAN, by Fröhlich's model and Feynman's solution of it, from the band masses, the Born charges and the vibrations at Γ", "program": "dft", "known_error": "In our tests on six simple semiconductors and halides, the electrons' coupling lay within 20% of the value that follows from measurements in five (listed by Devreese, arXiv:cond-mat/0004497) and was half of it in CuCl (whose measured phonon we took from memory), and holes, edges of d or f bands and compounds of Pb, Bi or Po weren't tested."}, "notes": ["Spin–orbit coupling is left out. Where an edge is made of the levels of Bi, other than s levels, it can change that carrier's mass severalfold, and the other values change with the mass.", "Masses are in electron masses, at the polar phonons' energy from each band edge, and α is the Fröhlich coupling. The model leaves out short-range forces, which can trap a carrier whatever its α.", "Here k is in the reciprocal vectors of the cell that is given.", "The remaining notes are on the crystal's structure and ground state.", "r²SCAN puts Cu's and Ag's filled d levels too high, so such a compound's gap is typically 0.8 to 1.5 eV too narrow, and can close."], "caution": "Some of these results are doubtful; see the notes after them.", "structure": {"cell": {"a": 5.77, "c": 15.397}, "sites": [["Ag", "3a", 0, 0, 0], ["Y", "3a", 0, 0, 0.2387], ["Y", "3a", 0, 0, 0.7481], ["Bi", "3a", 0, 0, 0.5428], ["O", "9b", 0.0186, 0.3372, 0.1476], ["O", "9b", 0.076, 0.7011, 0.3039]], "relaxed_in": "r²SCAN", "starting_structure": "a calculated one from the Alexandria database"}, "values": {"electron_frohlich_coupling": 1.71, "electron_polaron_binding_meV": 91, "electron_polaron_mass_m_e": 0.76, "hole_frohlich_coupling": 5.53, "hole_polaron_binding_meV": null, "hole_polaron_mass_m_e": null, "mean_longitudinal_polar_phonon_meV": 52}, "ground_state": {"method": "r²SCAN", "program": "dft", "energy_above_hull_meV_per_atom": 82, "magnetic_order": "none"}, "notes_on_the_results": {"notes": ["ε∞ is 4.79 and ε₀ is 14.1, and 1/ε∞ − 1/ε₀, as a mean over directions, is 0.137. The longitudinal polar modes that screen most lie between 29 and 73 meV.", "Electrons, at Γ: the conductivity mass is 0.55, and α uses ⟨√m⟩² = 0.54. Summed over the polar modes, α is 1.71, and with a mean phonon of 52 meV the length √(ħ/2mω) is 11.6 Å. The polaron is bound by 91.5 meV, and its mass is 0.76.", "Holes, at the zone-boundary point k = (0.5, 0, 0.5): the conductivity mass is 6.4, and α uses ⟨√m⟩² = 5.4. Summed over the polar modes, α is 5.53, and with a mean phonon of 51 meV the length √(ħ/2mω) is 3.7 Å. The polaron is bound by 314 meV, and its mass is 39. With the band's anisotropy, the coupling adds to the polaron's mass, to first order, as α = 6.23 would in a round band. By direction and band, the masses run from about 2.7 to 15 or more, so one mass stands for them only roughly. The polaron's binding and mass count as no value, since so strongly coupled a carrier may well trap itself and hop, which a large polaron's model doesn't describe. Many carriers would lie further from the edge than the band was followed, so the conductivity mass and the polaron's mass are rough. Another valley at a point near k = (0, 0, 0.36), 0.11 eV further from the gap, is left out.", "Each band within 0.12 eV of an edge is calculated out to 0.4 Å⁻¹ from it, and interpolated smoothly between the calculated directions. The conductivity mass is from the carriers' mean squared speed in those bands, by Boltzmann's weights. Their kT is set to two fifths of the phonons' energy, so that a parabolic band's current would be carried at that energy.", "For the coupling and the range of masses, a band is taken as a parabola in each direction, which understates α and the polaron's mass where it flattens further out. Where it doesn't reach the phonons' energy, the parabola is fitted where it comes nearest to that, and is rough. In the coupling, a split-off band counts by its Boltzmann factor at 300 K, or is left out if it's over 0.04 eV away and flat in some direction. A polaron's mass is the conductivity mass times the factor that Feynman's whole solution gives for the ellipsoid that best fits its band.", "With so narrow a calculated gap, ε∞ and a light band's mass can be far off, and the polarons' values with them."]}, "run_times": {"this_property": ["r²SCAN DFPT Γ-point phonons, permittivity and Born charges with their ground state (10 atoms, 196 k-points, further k-points of its own for the field's response): 59 s on 16 vCPUs (Intel Xeon).", "r²SCAN single point with band energies, 4 runs (10 atoms, 4×4×4 k-mesh): from 9 s (bands at 7 k-points) to 40 s (bands at 77 k-points) on 4 vCPUs (Intel Xeon), summing to 82 s.", "r²SCAN single point with band energies (10 atoms, 4×4×4 k-mesh, bands at 189 k-points): 27 s on 16 vCPUs (Intel Xeon).", "Together these used 28 vCPU-minutes."]}}